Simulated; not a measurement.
{"step": "SiN(C(CH3)(NCH3))(CH3)* → Me-amd* + Si*", "abbreviations": {"Me-amd": "N,N'-dimethylacetamidinate, C4H9N2"}, "face": "NiSi(111)", "about": "Part of a network of reactions for the thermal atomic layer deposition of NiSi on itself. The slab was cut from the crystal at rev-vdW-DF2's lattice (a = 5.156, b = 3.364, c = 5.600 Å), and is 8.2 Å thick, with its lowest 57% of atoms held and Ni and Si outermost. In rev-vdW-DF2 it had the lowest surface energy, by only 1 to 3%, of 39 endings of 9 low-index faces that aren't polar, each in its smallest cell, at chemical potentials midway between those of the film's equilibria with its two neighbouring solids. In rev-vdW-DF2's tests of this slab with Cl, CO and an adatom, a finer k-mesh than the energies' moved an energy of adsorption by up to 0.01 eV (0.8%), a wider cell (where the site was the same) by 0.009 eV (0.7%), and more held layers by 0.03 eV (2.3%), where the percentages are of those energies' mean size.", "method": "Plane-wave PAW DFT in our DFT code. rev-vdW-DF2 made the structures and vibrations, from starts that learned potentials proposed, and r²SCAN+rVV10, optB88-vdW and RPBE are single points on those structures. optB88-vdW is close kin to rev-vdW-DF2, so their agreement shows little, and RPBE has no dispersion, so it binds large fragments too weakly. A star marks what is adsorbed. Each fragment is alone in its cell on a clean face, where a film that grows is crowded and rough. Energies are electronic, with no zero-point energy unless they say so. The slab is Ni42Si48, with its lowest 51 atoms held, in a cell of 1.16 nm² by 25 Å, with a dipole correction. Its k-mesh is 2×2 shifted for structures and 3×3 shifted for energies, which are extrapolated from a Gaussian smearing of 0.2 eV. Each energy had a search for lower electronic states. rev-vdW-DF2's also tested for a magnet, and the other methods have spin only where it found one. Wavenumbers are with the slab held still, so by the reduced mass the stretch of a bond to one of its atoms is too low, by up to about half where that atom is much the lighter. Reactants and products are each at their lowest found, and apart, from runs that aren't among those timed here. Atoms count as bonded within 1.22 times the sum of their covalent radii plus 0.1 Å, and hollows of different stacking aren't told apart.", "search": "The learned potential PET-MAD began 18 scans and 40 guesses with the bonds half made, and refined the lowest, which it also tried at 24 other places. Another learned potential climbed from 32 copies of the lowest tops. DFT tried 3 of the lowest paths, and a lower one may exist. Moves between sites and conformers are taken to be faster than the step. One calculator jumped between all these structures, which is the likely cause of any warning on its trajectory's energy.", "known_errors": ["Against 15 barriers of small molecules on Ru, Rh, Ir and NiAl, derived from measurements (three are those of functionals that match molecular beams, one of them RPBE), the mean absolute error was 0.41 eV (46% of the mean size) in rev-vdW-DF2, 0.50 (55%) in r²SCAN+rVV10, 0.35 (39%) in optB88-vdW and 0.16 (18%) in RPBE. On average rev-vdW-DF2 put the 7 from the gas 0.56 eV (77%) too low, the 5 splittings on the surface 0.29 eV (31%) too low and the 3 recombinations 0.28 eV (22%) too high. In rev-vdW-DF2, 29 differences between them of over 0.2 eV (0.87 on average) were 58% off, and 86% had the right sign. So rev-vdW-DF2 missed our pass mark (0.2 eV and 25%, with differences under 50% off and 85% right in sign). RPBE met it. Trends between faces are barely tested. No measured case had a halogen, a precursor or a large ligand, or was on Mo or a silicide.", "A random 162 steps were searched again on PET-MAD alone, about three times as hard and from another seed. In rev-vdW-DF2 its top was over 0.1 eV lower (about 14% of a typical barrier) in 24, and that much higher in 11. Only 10 of the lower ones were converged saddles that lead to the products, and those were at most 0.5 eV lower.", "As a test of the program alone, VASP made r²SCAN+rVV10 single points on the same structures for 1099 steps of smaller fragments without spin. Its barriers differed from our DFT code's by a mean 0.004 eV (0.6% of their mean size), and by at most 0.03."], "outcome": "The top is a saddle that was converged on DFT's forces, with a negative curvature along its mode. DFT relaxations from its two sides gave the structures before and after it. Those could stop at 0.05 eV/Å, so either may be a shelf and no true minimum.", "top_above_the_reactants_eV": {"rev-vdW-DF2": 0.66, "r²SCAN+rVV10": 0.71, "optB88-vdW": 0.73, "RPBE": 0.75, "range": "0.09 eV, 13% of their mean size (0.07 eV without RPBE)"}, "reaction_energy_eV": {"rev-vdW-DF2": -0.3, "r²SCAN+rVV10": -0.33, "optB88-vdW": -0.32, "RPBE": -0.18, "range": "0.15 eV, 53% of their mean size (0.03 eV without RPBE)", "signs": "agree"}, "rates": {"about": "By transition-state theory, at kT/h over the highest in free energy of the top and the two sides, with no tunnelling, diffusion or count of equivalent paths. Where two fragments meet, a constant is per site, and is to be multiplied by both coverages. The adsorbate's atoms vibrate harmonically on a rigid slab, with imaginary modes and those under 50 cm⁻¹ raised to that, which understates the entropy of what is loosely bound.", "°C": [200, 300, 400], "forward": {"rev-vdW-DF2_zero_point_change_to_the_top_eV": -0.04, "rev-vdW-DF2_prefactor_over_the_top_at_300_°C_per_s": "2.5e+12", "log10_rate_constant_per_s": {"rev-vdW-DF2": [5.7, 6.9, 7.8], "r²SCAN+rVV10": [5.2, 6.5, 7.4], "optB88-vdW": [5.1, 6.4, 7.3], "RPBE": [4.8, 6.2, 7.1], "range": [0.9, 0.7, 0.7], "range_without_RPBE": [0.6, 0.5, 0.5]}}, "backward": {"rev-vdW-DF2_zero_point_change_to_the_top_eV": -0.03, "rev-vdW-DF2_prefactor_over_the_top_at_300_°C_per_s": "5.2e+12", "log10_rate_constant_per_s": {"rev-vdW-DF2": [2.8, 4.5, 5.8], "r²SCAN+rVV10": [1.9, 3.8, 5.2], "optB88-vdW": [1.9, 3.8, 5.2], "RPBE": [3.1, 4.8, 6.0], "range": [1.2, 1.0, 0.8], "range_without_RPBE": [0.9, 0.7, 0.6]}}}, "in_rev-vdW-DF2": {"apart": {"SiN(C(CH3)(NCH3))(CH3)*": "N to 1 Si; Si to 3 Ni and 3 Si", "Me-amd*": "N to 1 Si (×2)", "Si*": "Si to 2 Ni and 3 Si"}, "along_the_path": {"before": {"eV_against_the_top_on_the_structures_mesh": -0.37, "parting_N11–Si16_Å": 1.87, "bonded": "N to 1 Si; Si to 2 Ni and 3 Si"}, "top": {"eV_against_the_top_on_the_structures_mesh": 0.0, "parting_N11–Si16_Å": 2.1, "bonded": "N to 1 Si (×2); Si to 2 Ni and 3 Si"}, "after": {"eV_against_the_top_on_the_structures_mesh": -0.43, "parting_N11–Si16_Å": 3.03, "bonded": "N to 1 Si (×2); Si to 3 Ni and 3 Si"}}, "at_the_top": {"bonds_to_the_slab_Å": {"N5–Si(s)": [1.86], "N11–Si(s)": [2.26], "Si16–Ni(s)": [2.36, 2.41], "Si16–Si(s)": [2.39, 2.43, 2.45]}, "own_bonds_Å": {"C1–N5": 1.47, "N5–C6": 1.33, "C6–C7": 1.5, "C6–N11": 1.37, "N11–C12": 1.48, "N11–Si16": 2.1}, "bader_charge_e": -0.46, "bader_charges_e": {"C1": 0.31, "N5": -1.37, "C6": 0.97, "C7": 0.02, "N11": -1.29, "C12": 0.3, "Si16": 0.34}, "work_function_eV": {"clean": 4.92, "with_it": 3.39}, "d_band_centre_of_the_bonded_atoms_when_clean_eV": -2.1, "largest_move_of_a_slab_atom_Å": 0.98, "wavenumbers_cm-1": "47i 61 83 103 112 160 194 203 242 248 263 270 329 355 367 432 509 567 600 803 944 998 1018 1081 1085 1105 1121 1138 1312 1352 1373 1403 1409 1420 1434 1436 1442 1460 1482 2924 2927 2943 2994 3000 3009 3012 3032 3068", "structure_Å": "C1 0.00 0.00 2.35; H2 -0.69 0.39 1.59; H3 0.16 0.79 3.09; H4 -0.47 -0.87 2.83; N5 1.25 -0.37 1.67; C6 2.34 -0.64 2.40; C7 2.26 -0.60 3.90; H8 2.47 0.42 4.27; H9 1.26 -0.88 4.24; H10 2.99 -1.27 4.35; N11 3.54 -0.95 1.79; C12 4.73 -0.92 2.66; H13 4.80 0.04 3.19; H14 5.62 -1.02 2.02; H15 4.75 -1.75 3.37; Si16 3.70 -2.47 0.35; Si(s) 1.22 -0.32 -0.19; Si(s) 3.82 -0.11 -0.29; Ni(s) 5.15 -1.65 -1.39; Si(s) 2.77 -4.60 -0.21; Ni(s) 1.47 -2.64 -0.40; Si(s) 5.99 -3.27 0.17"}}, "notes_on_the_results": {"doubts": ["The top moves an atom of the slab by 0.98 Å, so it doesn't simply lie on the face as that was cut."]}, "run_times": ["a search for a fragment's poses with the learned potential PET-MAD (106 atoms): 928 s on 16 vCPUs (Intel Xeon).", "a search for a step's saddles with the learned potential PET-MAD (106 atoms): 1,566 s on 16 vCPUs (Intel Xeon).", "rev-vdW-DF2 search for a saddle and its ends in our DFT code, with the learned potential PET-MAD choosing the steps (106 atoms): 772 s on 16 vCPUs (AMD EPYC).", "rev-vdW-DF2 relaxation of a slab in our DFT code (90 atoms): 40 s on 16 vCPUs (AMD EPYC).", "rev-vdW-DF2 single point on a slab in our DFT code, with a search for lower electronic states, 3 runs (90 to 106 atoms): 27 to 615 s each on 16 vCPUs (AMD EPYC, Intel Xeon).", "r²SCAN+rVV10 single point on a slab in our DFT code, with a search for lower electronic states, 2 runs (90 to 106 atoms): 126 to 183 s each on 16 vCPUs (AMD EPYC).", "optB88-vdW single point on a slab in our DFT code, with a search for lower electronic states, 2 runs (90 to 106 atoms): 44 to 49 s each on 16 vCPUs (AMD EPYC).", "RPBE single point on a slab in our DFT code, with a search for lower electronic states, 2 runs (90 to 106 atoms): 29 to 44 s each on 16 vCPUs (AMD EPYC, Intel Xeon).", "searches for saddles and their ends with a learned potential, and not DFT (106 atoms): 13 s on one shared H100.", "rev-vdW-DF2 force constants of an adsorbate by finite differences in our DFT code, 3 runs (106 atoms): 480 to 1,490 s each on 16 vCPUs (AMD EPYC, Intel Xeon)."]}